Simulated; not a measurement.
{"formula": "Sc2Zn3In", "space_group": "Fmmm", "property": "magnetic ground state among collinear orders", "method": {"name": "r²SCAN", "program": "dft", "known_error": "On metals with no moment on V to Ni or in an f shell in our tests, it told rightly whether a magnet has a net moment or is an antiferromagnet in 4 of 7, gave moments to 7 of 18 that have no magnetic order, and made weak magnets' moments several times too large. Its competing phases and elements may have used any of our builds. Put on one zero, their energies agreed within 0.13 meV per atom in nine of ten, but about one magnetic run in fifty ended in another state."}, "notes": ["The moments are spins alone, and a site's is that within a sphere whose radius is about 0.4 of its atom's shortest bond.", "A label such as Sc1 counts that element's sites, in the structure's order.", "The polarisation is averaged over about 0.1 eV."], "caution": "Some of these results are doubtful; see the notes after them.", "values": {"magnetic_order": "ferromagnetic", "kind_of_order_is_decided_in_this_method": true, "net_moment_μB_per_formula_unit": 0.72, "magnetisation_T": 0.076, "site_moments_μB": {"Sc1": 0.22, "Sc2": 0.21}, "spin_polarisation_at_fermi_level_percent": 14, "list_of_orders": [{"order": "parallel spins", "energy_meV_per_magnetic_atom": 0}, {"order": "spins opposed in half of the Sc1–Sc2 pairs at 4.45 Å and none of the Sc1–Sc1 pairs at 4.45 Å", "energy_meV_per_magnetic_atom": 6.5}, {"order": "another order (0.2 μB on only half of the Sc)", "energy_meV_per_magnetic_atom": 8.3}]}, "structure": {"cell": {"a": 6.476, "b": 8.898, "c": 15.395}, "sites": [["Sc", "8f", 0.25, 0.25, 0.25], ["Sc", "8g", 0.245, 0, 0], ["Zn", "8i", 0, 0, 0.1616], ["Zn", "16m", 0, 0.2425, 0.0804], ["In", "8i", 0, 0, 0.3343]], "relaxed_in": "r²SCAN", "starting_structure": "a calculated one from the Alexandria database"}, "ground_state": {"method": "r²SCAN", "program": "dft", "energy_above_hull_meV_per_atom": 24}, "notes_on_the_results": {"notes": ["By their coarse meshes of k-points, the list's energies can be several meV off.", "DFT often gives a metal weak moments that the real one lacks, so this one's may not be real.", "This is the lowest state found from 17 collinear starts. The list's distances and energies, per Sc, are from rougher runs with fewer k-points, on the structure relaxed from parallel spins. An order that turns over less often, as with two layers up and two down, or unevenly, as with one spin in four, lies closer to parallel spins, at +6.1 meV per Sc with the full k-points, but isn't counted as the best other state. The list leaves out further states, from +9.5 up."]}}